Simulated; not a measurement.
{"formula": "CsCeMnTe3", "space_group": "Cmcm", "property": "effective masses", "method": {"name": "r²SCAN+rVV10 without spin–orbit coupling or phonons, as the bare bands' conductivity masses, averaged over each edge's carriers at 300 K", "program": "The DFT code and BoltzTraP2 26.3.1"}, "notes": ["A carrier's mass is the harmonic mean over directions.", "The distance to the next band is the least at one k-point, among the states within 0.1 eV of the edge.", "The masses are averaged over magnetic domains.", "Spin–orbit coupling on its heavy atoms can change the masses markedly.", "The moments are held in their order, which a real crystal may have lost at 300 K. Another order, even of nearly the same energy, can halve or double a heavy mass.", "Values are capped at 50 mₑ. A heavier mass is only rough, and the interpolation's noise can make it far too light.", "The remaining notes are on the crystal's structure and ground state.", "r²SCAN leaves the 4f electron of trivalent Ce at the Fermi level, which can make an insulator a metal. A partly filled 4f shell has several states in r²SCAN, and a calculation can end in one that is up to 0.1 eV per atom above the lowest.", "r²SCAN+rVV10 can choose the wrong magnetic order, or give one to a crystal that really has none."], "caution": "Some of these results are doubtful; see the notes after them.", "values": {"electron_mass_mₑ": 24, "electron_masses_by_direction_mₑ": {"along c": 9.2, "along a": "over 50", "along b": "over 50"}, "electron_density_of_states_mass_mₑ": 16, "effective_density_of_conduction_states_at_300_K_per_cm3": 1.6e+21, "distance_to_the_next_conduction_band_of_its_spin_eV": 0.0, "hole_mass_mₑ": "over 50", "hole_masses_by_direction_mₑ": {"along c": "over 50", "along a": "over 50", "along b": "over 50"}, "hole_density_of_states_mass_mₑ": 27, "effective_density_of_valence_states_at_300_K_per_cm3": 3.5e+21, "distance_to_the_next_valence_band_of_its_spin_eV": 0.0}, "structure": {"cell": {"a": 4.575, "b": 16.545, "c": 12.127}, "sites": [["Cs", "4c", 0, 0.258, 0.25], ["Ce", "4a", 0, 0, 0], ["Mn", "4c", 0, 0.5401, 0.25], ["Te", "4c", 0, 0.943, 0.25], ["Te", "8f", 0, 0.3727, 0.5614]], "relaxed_in": "r²SCAN+rVV10", "starting_structure": "a calculated one from the Open Quantum Materials Database"}, "ground_state": {"method": "r²SCAN+rVV10", "program": "dft", "energy_above_hull_meV_per_atom": 0, "magnetic_order": "antiferromagnetic"}, "notes_on_the_results": {"notes": ["Electrons: 9.25 mₑ along c, 120 along a and 130 along b, with a harmonic mean of 24.1. Their density-of-states mass, with all bands and valleys, is 15.8 mₑ. At the edge's own wavevector, the next band of its spin lies 0.05 eV higher. Among the states within 0.1 eV of the edge, that vertical distance falls to zero.", "Holes: 910 mₑ along c, 1800 along a and 3800 along b, with a harmonic mean of 1600. Their density-of-states mass, with all bands and valleys, is 26.7 mₑ. At the edge's own wavevector, the next band of its spin lies 0.01 eV lower. Among the states within 0.1 eV of the edge, that vertical distance falls to zero.", "HSE06 puts a band edge in another valley, so the masses may differ from these.", "The gap of these bands, 0.97 eV, is well under HSE06's, 2.38, but HSE06 can overstate the gaps of such compounds, so either may be the nearer.", "The conduction band may be cerium's 4f, which r²SCAN misplaces.", "The magnetic cell is twice as large as the crystal's primitive cell. That folds the bands, so the next band can be the same one, brought from another wavevector.", "The remaining notes are on the crystal's structure and ground state.", "Beside the open 4f shell of trivalent Ce, the gap in r²SCAN+rVV10 usually opens at the 4f levels, and one of this size was typically a third of HSE06's in our tests."], "on_the_method": {"known_error": "We have no test on magnets or on bands as narrow as its electrons' and holes', whose masses depend strongly on the functional, and whose real carriers often hop as small polarons."}}, "run_times": {"this_property": ["r²SCAN+rVV10 single point with band energies, 6 runs (24 atoms, 48 k-points, spin-polarised): from 6.3 min (bands at 2 k-points) to 36 min (bands at 320 k-points) on 16 vCPUs (Intel Xeon), summing to 2.1 h.", "BoltzTraP2, band interpolation and Boltzmann transport (24 atoms, 28 bands, 210 irreducible k-points): 5 s on 4 vCPUs (Intel Xeon).", "Together these used 34 vCPU-hours."]}}